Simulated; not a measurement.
{"formula": "TiNi4Pt3", "space_group": "I4/mmm", "property": "plasma frequency and Fermi velocity", "method": {"name": "r²SCAN", "program": "The DFT code and BoltzTraP2 26.3.1", "known_error": "In our tests on 28 metals, its plasma frequencies missed the measured ones by 13% in the median and were mostly too high, most of all in the magnets Fe and FeSn, at 1.7 and 2.6 times the measured."}, "notes": ["BoltzTraP2 interpolated the bands from 525 irreducible k-points. The sums over the Fermi surface are at 300 K, without spin–orbit coupling. The plasma frequency is Drude's, unscreened. All electrons are taken to have one mean free path λ, which isn't calculated. Correlations that make electrons heavier are left out.", "These are the figures of the magnetic order that is given, and can change much with that order."], "caution": "The crystal's structure or ground state is in some doubt; see the notes after the results.", "structure": {"cell": {"a": 3.771, "c": 14.446}, "sites": [["Ti", "2a", 0, 0, 0], ["Ni", "8g", 0, 0.5, 0.1227], ["Pt", "2b", 0, 0, 0.5], ["Pt", "4e", 0, 0, 0.2535]], "relaxed_in": "r²SCAN", "starting_structure": "a calculated one from the Alexandria database"}, "values": {"plasma_frequency_eV": 3.5, "rms_fermi_velocity_1e5_m_per_s": 3.04, "resistivity_times_mean_free_path_1e-16_ohm_m2": 14.9, "lowest_plasma_frequency_eV": 2.56, "highest_plasma_frequency_eV": 3.89, "resistivity_times_mean_free_path_along_best_axis_1e-16_ohm_m2": 12.8, "resistivity_times_mean_free_path_along_worst_axis_1e-16_ohm_m2": 22.6, "spin_polarisation_of_current_percent": 18}, "ground_state": {"method": "r²SCAN", "program": "dft", "energy_above_hull_meV_per_atom": 87, "magnetic_order": "ferrimagnetic", "kind_of_order_is_decided_in_this_method": false}, "notes_on_the_results": {"notes": ["The plasma frequency is 3.89 eV in the ab plane and 2.56 along c, with a root mean square of 3.50.", "The resistivity times λ is 12.8 × 10⁻¹⁶ Ω m² in the ab plane and 22.6 along c, with a harmonic mean of 14.9.", "The mean plasma frequency is 2.69 eV for the majority spin and 2.24 eV for the minority spin, which add in squares. In these sums the two spins have 0.19 and 0.46 states per eV and atom, with root-mean-square velocities of 4.31 and 2.32 × 10⁵ m/s. With one relaxation time, the current's spin polarisation is 18%, in favour of the majority spin.", "The remaining notes are on the crystal's structure and ground state.", "The magnetic order is undecided, since the lowest states are too close to rank with confidence. DFT often gives a metal weak moments that the real one lacks, so this one's may not be real."]}, "run_times": {"this_property": ["r²SCAN single point with band energies, 5 runs (8 atoms, 1,024 k-points, spin-polarised): from 13 s (bands at 87 k-points) to 31 s (bands at 320 k-points) on 16 vCPUs (AMD EPYC), summing to 1.9 min.", "BoltzTraP2, band interpolation and Boltzmann transport, 3 runs (8 atoms, 22 bands): from 6 s (87 irreducible k-points) to 11 s (525 irreducible k-points) on 4 vCPUs (AMD EPYC), summing to 23 s.", "Together these used 32 vCPU-minutes."]}}